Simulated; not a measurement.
{"property": "capture of carriers at a defect's level", "host": "monoclinic HfO₂", "formula": "HfO2", "space_group": "P2_1/c", "defect": "La on a site of Hf next to an interstitial Cu", "symbol": "La_Hf–Cu_i", "level": "(-1/-2)", "series": ["Capture at the levels of La_Hf–Cu_i in monoclinic HfO₂", "Capture at the (-1/-2) level of La_Hf in monoclinic HfO₂, alone and with a neighbouring defect", "Capture at the (-1/-2) level of Cu_i in monoclinic HfO₂, alone and with a neighbouring defect"], "method": "Every value is calculated by DFT, and not measured, in our plane-wave PAW DFT code. Each is under its method's name: the screened hybrid HSE06; DD-r²SCAN, which is r²SCAN with a share of 1/ε∞ = 0.22 of unscreened exact exchange; the middle-range hybrid HISS; or plain r²SCAN, whose gap is too narrow. The cell has 144 sites, on r²SCAN's lattice, with one mean-value k-point and smooth cutoffs centred on 510 eV (HSE06 and HISS) and 540 eV (DD-r²SCAN and r²SCAN). Each charge's start came from a search of many sites, shapes and spins in r²SCAN and HSE06, on an earlier build. HSE06 relaxed those starts. To find two states that a downhill path joins, one charge's structure is then given the other charge and relaxed. Each method relaxed both states at those spins, and followed each along the line through the minima, with closed shells kept unpolarised. Lower electronic states were searched for at both minima's structures, and not at the other points. The points take a looser SCF tolerance than the default, which moved a test's energy by under 0.2 meV. Where the carrier leaves its orbital on the defect, the difference of the two curves is extended as a straight line. Levels have Kumagai and Oba's correction (Phys. Rev. B 89, 195205), and count from that method's own band edges. The ions beyond the cell are added, as a second vibration that a point charge displaces, to the relaxation energies, Huang–Rhys factors, light, barriers and cross-sections. Cross-sections follow Alkauskas, Yan and Van de Walle (Phys. Rev. B 90, 075202), on each method's anharmonic curves. All take HSE06's electron–phonon coupling with the bands within 26 meV of the edge, uncorrected for the cell's charge, and a point charge's Sommerfeld factor at HSE06's harmonic mean mass. That analysis is by our own code. There is no spin–orbit coupling, dispersion term, vibrational entropy or narrowing of the gap by vibrations.", "lab_check": {"result": "This kind missed most of the marks that were set before it was compared with measurements. Only its levels passed. The figures are HSE06's, mostly for Si, Ge and GaN, and no gate oxide or silicon nitride was checked.", "levels": "Passed in HSE06 and DD-r²SCAN, and missed in the other two. 55 of 57 were found, and missed by 0.13 eV on average (10% of the gap), and by up to 0.67. DD-r²SCAN's missed by 0.13, HISS's by 0.18 and r²SCAN's by 0.28. Differences within a host missed by 0.14 eV, which is 90% of their mean size, though those over 0.2 eV had the right sign in 93% of pairs. The only three in oxides (Ga₂O₃ and ZnO) were all about 0.4 eV too shallow (34 to 71% of their depth). HSE06's gaps of GaN and AlN are 8% too narrow, and the other hybrids' 5 to 16% too wide. Oxides' gaps may be further off.", "relaxation_energies": "Missed. 20 were too large by 0.17 eV on average (53% of the measured mean), as an offset and not a factor, and the other hybrids' were larger still. In GaN about 0.07 eV of that comes from how the measured ones are defined. Changes within a host were good to 28%, and those over 0.1 eV had the right sign in 96% of pairs. Ten phonon energies were 37% too low, largely as they leave out the ions beyond the cell.", "light": "Missed. All 16 energies were too low, by 0.45 eV on average (17%; DD-r²SCAN's missed by 12% and HISS's by 11%) and by up to 1.3 in ZnO, though changes over 0.2 eV within a host all had the right sign. Ten widths in GaN were within 11% on average, but their order was unreliable.", "cross_sections": "Missed badly. 30 of 44 got a value. The 16 that release under three times their relaxation energy were off by a median factor of 10, and by up to 10⁵. The other 14 were off by a median factor of about 6,000, and by up to 10¹⁰ or more, nearly all too low, as were all 7 at attractive centres.", "barriers": "Missed. The cross-sections' own had a value for only 11, which missed by 0.02 eV on average, or as much as their size. Of the 16 classical barriers on the curves, 8 were under 0.1 eV, and the rest were 0.12 to 2.3 eV. So a high barrier or a small cross-section here doesn't show that the real capture is slow."}, "known_error": "A random sample, of 69 levels of 25 defects, was repeated in HSE06 in a cell about twice as large, at one k-point. In gaps over 2 eV the levels moved by 0.3% of the gap on average, the relaxation energies by 1.5% of their mean and the barriers by 5% of theirs. In narrower gaps those were 1.3%, 7% and 27%, the last mostly in a few cases. Cross-sections typically moved under twofold, but at worst by over 10⁵ (in Ge). By the later, fuller set of those repeats, about one in nine distances between the minima, and one in seven Huang–Rhys factors, moved by 10% or more. Searching 26 crossings in all coordinates changed their barriers by about 20% of their mean, and lowered 5 by over 0.1 eV. In a small cell, VASP's HSE06 repeated 172 sums of the two relaxation energies to 0.3% of their mean in the wider gaps, and to 0.5% in the narrower. In one more it ended in another electronic state, and was 55% higher. A barrier that rests on an extended curve is rough. Searching 61 defects again, with three times the random moves, found a lower state at 7 of their 183 stable charges (4%).", "definitions": "Q is the mass-weighted distance along the straight line from the higher charge's minimum (x = 0) to the lower's (x = 1). A charge's relaxation energy is its energy at the other's structure above its own minimum. Its phonon energy is from the cell's curvature along Q about that minimum, and its Huang–Rhys factor counts the phonons in its relaxation. A barrier on the curves is the least classical energy at which the two states meet, with the carrier at its band's edge. Tunnelling or a crossing off the line can make a real activation energy far lower, and a repulsive centre's field adds to it. Marcus's is (released − λ)²/4λ, for the mean relaxation energy λ, where the two are within twofold. A capture is inverted if it releases more than the final charge's relaxation energy. Light's energies are vertical ones, between the level and that band's edge. They're given where they lie in the gap and both charges keep the carrier on the defect, and don't show that it glows. A width is at half height, for a Gaussian. It takes one vibration along the line for all those in the cell, and so is narrower than they would give wherever soft and stiff ones both take part. A cross-section is for direct capture by many phonons alone, into one final structure, and is the coefficient over √(3kT/m), with the density-of-states mass. It leaves out capture through excited or hydrogen-like states, other vibrations, Auger capture and light, so a real one can be far larger. The carrier is taken to be in its band, though many oxides trap holes by themselves. A host's atom between the sites, with an empty site beside it, has sometimes just swung aside by about 1 Å, with its bonds whole. A small v is a vacancy.", "notes_with_values_in_HSE06_unless_they_name_another_method": ["In this host HSE06 traps a hole with no defect, about 0.11 eV from its band's edge. So a defect binds one only by as much as its level is deeper than that.", "Some of these results are doubtful; see the notes after them."], "band_gap_eV": {"HSE06": 5.72, "DD-r²SCAN": 6.58, "HISS": 6.58, "r²SCAN": 4.59}, "level_above_valence_band_eV": {"HSE06": 4.82, "DD-r²SCAN": 5.35, "HISS": 5.57, "r²SCAN": 3.98}, "distance_between_the_minima_u½Å": {"HSE06": 2.62, "DD-r²SCAN": 2.62, "HISS": 2.62, "r²SCAN": 2.71}, "longest_move_of_an_atom_Å": {"HSE06": 0.17, "DD-r²SCAN": 0.17, "HISS": 0.16, "r²SCAN": 0.18}, "part_of_each_relaxation_energy_from_ions_beyond_the_cell_eV": 0.28, "states": [{"charge": -1, "net_spin_μB": 1, "structure_in_HSE06": "One La lies on a 7-fold site of Hf, with 7 O at 2.24 to 2.45 Å. One Cu lies between the sites, with 4 O at 1.94 to 2.49 Å and 4 Hf at 2.59 to 2.76 Å. Those two atoms are 3.05 Å apart.", "relaxation_energy_eV": {"HSE06": 1.01, "DD-r²SCAN": 1.04, "HISS": 1.07, "r²SCAN": 0.96}, "phonon_energy_meV": {"HSE06": 29, "DD-r²SCAN": 30, "HISS": 30, "r²SCAN": 27}, "Huang_Rhys_factor": {"HSE06": 28.0, "DD-r²SCAN": 29.0, "HISS": 29.0, "r²SCAN": 29.0}}, {"charge": -2, "net_spin_μB": 0, "structure_in_HSE06": "One La lies on a 7-fold site of Hf, with 7 O at 2.25 to 2.45 Å. One Cu lies between the sites, with 3 O at 1.93 to 2.45 Å and 4 Hf at 2.57 to 2.80 Å. Those two atoms are 2.95 Å apart.", "relaxation_energy_eV": {"HSE06": 0.96, "DD-r²SCAN": 1.0, "HISS": 1.04, "r²SCAN": 0.88}, "phonon_energy_meV": {"HSE06": 31, "DD-r²SCAN": 31, "HISS": 32, "r²SCAN": 29}, "Huang_Rhys_factor": {"HSE06": 26.0, "DD-r²SCAN": 26.0, "HISS": 27.0, "r²SCAN": 24.0}}], "electron_capture": {"reaction": "La_Hf–Cu_i(-1) + e⁻ → La_Hf–Cu_i(-2)", "centre": "repulsive", "energy_released_eV": {"HSE06": 0.9, "DD-r²SCAN": 1.23, "HISS": 1.01, "r²SCAN": 0.6}, "barrier_rests_on_an_extended_curve_in": "DD-r²SCAN", "barrier_on_the_curves_eV": {"HSE06": 0.0, "DD-r²SCAN": 0.01, "HISS": 0.0, "r²SCAN": 0.03}, "Marcus's_barrier_eV": {"HSE06": 0.0, "DD-r²SCAN": 0.01, "HISS": 0.0, "r²SCAN": 0.03}, "emitted_light_eV": {"DD-r²SCAN": 0.23}, "absorbed_light_that_frees_the_carrier_eV": {"HSE06": 1.9, "DD-r²SCAN": 2.27, "HISS": 2.08, "r²SCAN": 1.56}, "direct_multiphonon_cross_section_at_300_K_cm²": {"HSE06": 2.8e-16, "DD-r²SCAN": 2.2e-16, "HISS": 2.8e-16, "r²SCAN": 1.2e-16}, "its_range_among_the_hybrids_in_decades": 0.1, "in_HSE06": {"coupling_eV_per_u½Å": 0.041, "coupling_taken_at": "La_Hf–Cu_i(-2)", "Sommerfeld_factor_at_300_K": 0.009, "coefficient_at_300_K_cm³_per_s": 2.6e-09, "cross_section_cm²": {"150 K": 8.1e-17, "450 K": 4.3e-16}, "its_activation_energy_near_300_K_eV": 0.03}}, "hole_capture": {"reaction": "La_Hf–Cu_i(-2) + h⁺ → La_Hf–Cu_i(-1)", "centre": "attractive", "energy_released_eV": {"HSE06": 4.82, "DD-r²SCAN": 5.35, "HISS": 5.57, "r²SCAN": 3.98}, "barrier_on_the_curves_eV": {"HSE06": "over 2.5", "DD-r²SCAN": "over 2.5", "HISS": "over 2.5", "r²SCAN": "over 2.5"}, "Marcus's_barrier_eV": {"HSE06": "over 2.5", "DD-r²SCAN": "over 2.5", "HISS": "over 2.5", "r²SCAN": "over 2.5"}, "emitted_light_eV": {"HSE06": 3.82, "DD-r²SCAN": 4.31, "HISS": 4.5, "r²SCAN": 3.03}, "its_width_at_0_K_eV": {"HSE06": 0.5, "DD-r²SCAN": 0.51, "HISS": 0.52, "r²SCAN": 0.49}, "absorbed_light_that_frees_the_carrier_eV": {"DD-r²SCAN": 6.35}, "doubts_on_the_cross_section": "In HSE06 the capture releases over three times its relaxation energy, where one vibration gives far too little, and other routes usually take over. An attractive centre often captures much faster through its hydrogen-like states.", "direct_multiphonon_cross_section_at_300_K_cm²": {"HSE06": "under 1e-24", "DD-r²SCAN": "under 1e-24", "HISS": "under 1e-24", "r²SCAN": "under 1e-24"}, "in_HSE06": {"coupling_eV_per_u½Å": 0.0088, "coupling_taken_at": "La_Hf–Cu_i(-1)", "Sommerfeld_factor_at_300_K": 30.0}}, "agreement_between_methods": {"the_level_lies": {"in the gap's upper half": "HSE06, DD-r²SCAN, HISS and r²SCAN"}, "the_lower_barrier_on_the_curves_is": {"the electron's": "HSE06, DD-r²SCAN, HISS and r²SCAN"}, "the_electron's_capture_is": {"not inverted": "HSE06, HISS and r²SCAN", "inverted": "DD-r²SCAN"}, "the_hole's_capture_is": {"inverted": "HSE06, DD-r²SCAN, HISS and r²SCAN"}, "range_of_λ_among_the_hybrids_as_percent_of_its_mean": 7}, "atoms_in_HSE06": {"orbital_that_takes_the_carrier": "By Löwdin's projections at x = 0.5 and one k-point, which can make like atoms differ, it has 18% on Cu1 (mostly s), 16% on Hf1 (mostly d), 16% on Hf3 (mostly d), 12% on Hf4 (mostly d) and 6% on O1 (mostly p), and 4% on the half of the atoms that is furthest from the defect.", "bonds_and_near_distances_that_change_most_Å_from_-1_to_-2": ["O3–Cu1 2.233 → 2.447", "Hf3–Cu1 2.689 → 2.583", "Hf5–O3 2.082 → 2.013", "O1–Cu1 1.938 → 2.002", "Hf1–O12 2.134 → 2.192", "O11–Hf3 2.208 → 2.266"], "columns": "atom | place at x = 0, in Å from the defect's middle | move to x = 1, in Å | moments at x = 0 and 1, in μB | Bader charges likewise", "nearest_atoms": ["La1 | 0.05 0.20 1.51 | 0.02 0.01 -0.04 | 0.01 0.00 | 2.16 2.15", "Cu1 | -0.05 -0.20 -1.51 | -0.05 0.06 0.06 | 0.21 0.00 | 0.29 -0.09", "O1 | -0.96 1.16 -0.47 | -0.11 0.10 0.08 | 0.08 0.00 | -1.31 -1.31", "O2 | -1.24 -1.73 -1.37 | 0.00 0.03 0.01 | 0.00 0.00 | -1.35 -1.36", "O3 | 1.68 -1.28 -2.43 | 0.08 -0.08 -0.04 | 0.07 0.00 | -1.39 -1.40", "O4 | -1.12 1.97 2.25 | 0.00 -0.02 0.02 | 0.00 0.00 | -1.34 -1.34", "O5 | -1.90 -0.83 1.11 | -0.02 0.03 0.03 | 0.00 0.00 | -1.35 -1.36", "O6 | 0.88 -1.35 3.01 | 0.00 0.01 0.00 | 0.00 0.00 | -1.40 -1.40", "O7 | 1.30 1.39 3.21 | 0.00 0.00 -0.01 | 0.00 0.00 | -1.40 -1.40", "O8 | 1.77 1.48 0.36 | 0.03 0.02 0.01 | 0.02 0.00 | -1.41 -1.41", "O9 | 1.29 -1.44 0.18 | 0.02 -0.04 0.04 | 0.01 0.00 | -1.40 -1.40", "Hf1 | 1.02 0.29 -3.81 | 0.00 -0.03 0.08 | 0.15 0.00 | 2.64 2.59", "Hf2 | -2.58 -0.14 -0.69 | -0.01 0.03 0.02 | 0.01 0.00 | 2.71 2.69", "O10 | -0.15 1.88 -3.17 | 0.01 0.03 -0.03 | 0.03 0.00 | -1.36 -1.36", "Hf3 | 0.56 2.40 -1.23 | -0.01 -0.05 -0.01 | 0.13 0.00 | 2.65 2.57", "Hf4 | 2.74 -0.14 -0.77 | -0.06 0.00 -0.03 | 0.09 0.00 | 2.71 2.65", "O11 | 1.16 3.92 0.25 | 0.01 0.01 0.01 | 0.00 0.00 | -1.41 -1.41", "Hf5 | 3.21 -2.33 -3.37 | 0.04 -0.01 -0.03 | 0.02 0.00 | 2.76 2.74", "O12 | 0.24 0.90 -5.70 | 0.00 -0.01 0.02 | 0.00 0.00 | -1.36 -1.36"]}, "curves_in_HSE06": {"columns": "x | Q in u½Å | the cell's energy in eV above its own minimum, of La_Hf–Cu_i(-1) | of La_Hf–Cu_i(-2). Brackets mark a point that the curve leaves out, as one charge's electrons are changing their state there or before it, and a dash one that wasn't obtained.", "points": ["-2.82 | -7.38 | (3.758) | –", "-1.72 | -4.51 | (1.101) | –", "-0.97 | -2.54 | 0.544 | (1.778)", "-0.45 | -1.17 | 0.130 | (1.258)", "0.00 | 0.00 | 0.000 | 0.680", "0.25 | 0.65 | 0.044 | 0.398", "0.50 | 1.31 | 0.177 | 0.182", "0.75 | 1.96 | 0.404 | 0.046", "1.00 | 2.62 | 0.725 | 0.000", "1.43 | 3.75 | 1.509 | 0.148", "1.87 | 4.89 | 2.592 | 0.607", "2.31 | 6.05 | 3.996 | 1.405", "2.77 | 7.26 | 5.786 | 2.603"]}, "host_crystal": {"primitive_cell_Å": ["5.1136 0.0000 -0.0068", "0.0000 5.1816 0.0000", "-0.8647 0.0000 5.2237"], "supercell_matrix": [[-1, 2, -1], [1, 2, 1], [2, -1, -1]], "nearest_image_Å": 12.4, "means_over_directions_in_r²SCAN": {"optical_permittivity": 4.55, "static_permittivity": 17.6, "mean_longitudinal_optical_phonon_meV": 83}, "masses_of_one_band_and_valley_in_HSE06": {"electron": {"density_of_states": 1.6, "harmonic_mean": 1.3}, "hole": {"density_of_states": 3.1, "harmonic_mean": 2.7}}}, "notes_on_the_results": {"notes_with_values_in_HSE06_unless_they_name_another_method": ["La_Hf–Cu_i(-1) is never the lowest charge (a negative U), by at least 0.19 eV: 0 and -2 are equal at 5.02 eV from the valence band's edge."]}, "run_times": ["HSE06 relaxation and search for lower electronic states in our DFT code, 3 runs (145 atoms): 32 to 41 s each on one H100.", "HSE06 in our DFT code: both charges' relaxations, the points of both curves, and the searches for lower electronic states (145 atoms): 248 s on one H100.", "HSE06 relaxation of the perfect supercell, and band edges in the primitive cell, in our DFT code (144 atoms): 19 s on one H200.", "HSE06 electron–phonon couplings with the band edges in our DFT code (145 atoms): 170 s on one H100.", "DD-r²SCAN in our DFT code: both charges' relaxations, the points of both curves, and the searches for lower electronic states (145 atoms): 371 s on one H100.", "DD-r²SCAN relaxation of the perfect supercell, and band edges in the primitive cell, in our DFT code (144 atoms): 17 s on one H200.", "HISS in our DFT code: both charges' relaxations, the points of both curves, and the searches for lower electronic states (145 atoms): 295 s on one H100.", "HISS relaxation of the perfect supercell, and band edges in the primitive cell, in our DFT code (144 atoms): 49 s on one H200.", "r²SCAN in our DFT code: both charges' relaxations, the points of both curves, and the searches for lower electronic states (145 atoms): 1,544 s on 32 vCPUs (AMD EPYC 9755).", "r²SCAN relaxation of the perfect supercell, and band edges in the primitive cell, in our DFT code (144 atoms): 20 s on 32 vCPUs (AMD EPYC)."]}